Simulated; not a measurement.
{"material": "Y on BAs(001)", "family": "semiconductors under one contact", "design": {"semiconductor": "BAs", "face": "(001)", "contact": "Y"}, "name": "Y on BAs(001)", "semiconductor": "BAs", "semiconductor_face": "(001)", "contact": "Y", "contact_structure": "hcp", "contact_space_group": "P6_3/mmc", "spin": "none, so any magnetic order is left out", "terminating_element": null, "segregated_element": null, "method": "Periodic cells of alternating semiconductor and contact, each with two interfaces and its own orientation of the contact, which takes the strain. The learned potential PET-MAD chose each cell's endings and arrangement. Our DFT code then relaxed all but the semiconductor's middle in r²SCAN (PAW, 480 eV). A barrier joins r²SCAN's Fermi level to the bulk's HSE06 band edges through the electrostatic potential in that middle, with spin–orbit coupling in the valence edge. It and the interface energy are means of the cell's two interfaces. The interface energy is against the bulk semiconductor and the strained contact, whose strain energy is the learned potential's, at the chemical potentials given, which are in the middle of any range that is left free, and against the pure element for any added atoms. That with no reservoir has each cell at the potentials that favour it least, of those that the two crystals allow. A relaxation has settled once its forces are under 0.12 eV/Å and the next step promises under 0.03 eV, or once they are under 0.35 eV/Å and two steps have gained under 0.03 eV.", "check_against_measurements": {"summary": "The calculated electron barriers were compared with 84 published values, for cleanly laid metals and a few silicides on 16 semiconductors, and their difference between two semiconductors under one contact was 0.42 eV off (root mean square), or 0.38 eV without two partly finished cases. Diamond, SiC, GaN and ZnO were then set aside, as their barriers had been 0.6 to 1.2 eV off in separate checks of changing the contact, and on the other eleven it was 0.30 eV off, against 0.58 eV for predicting none, with barriers that were 0.16 eV too low on average, and nearly 0.4 eV on ZnS, ZnTe and CdTe. The difference between two contacts on one III–V crystal was worse than predicting none, and so was that between two nitrides or other such compounds on Si or Ge. On Ge, counting a later comparison, six of the seven contacts that were calculated under 0.35 eV measure 0.49 to 0.60. The ordered alloys, InAs, GaSb, AlSb, AlP, BP, BAs, BeTe, CdSe, the polar faces of CdS, compound contacts on any of these but Si and Ge, hole barriers, interface energies and the effect of changing the face are unchecked.", "properties": {"electron barrier": {"bar": "missed, with an error in a change of 0.42 eV, against a bar of 0.40 and 1.50 for predicting no change, once two partly finished cases are counted", "least_change_taken_as_resolved": "0.45 eV"}}, "failed": {"a barrier's change between two contacts on one III–V crystal": "an error in a change of 0.22 eV, against a bar of 0.40 and 0.17 for predicting no change", "a barrier's change between two nitrides or other such compounds on Si or Ge": "an error in a change of 0.36 eV, against a bar of 0.40 and 0.26 for predicting no change"}}, "notes": ["arsenic's chemical potential is against its layers as r²SCAN relaxed them, which lie much further apart than in grey arsenic", "every interface is clean and at 0 K; the search lets the outer 3 to 4 Å of each crystal mix, which for a reactive metal can take up most or all of the contact, as that may be only 11 Å thick", "the search is short and can miss the lowest arrangement, and the barriers have no image lowering or band bending", "the k-mesh is shifted to leave out the zone's centre, so states at a band's very edge aren't sampled; a negative barrier means that the Fermi level lies in the band, and its size is rough", "VASP supplied the band edges' small steps from the k-mesh to the true extrema, and the spin–orbit shift"], "caution": "Some of these results are doubtful; see the notes after them.", "electron_barrier_eV": 1.1, "hole_barrier_eV": 0.66, "hse06_band_gap_eV": 1.76, "interface_energy_J_per_m2": -2.09, "interface_energy_with_no_reservoir_J_per_m2": -2.02, "values_are": "means over the cells", "cells_without_a_result": 0, "barrier_standard_error_eV": 0.14, "barrier_standard_error_is": "from the 0.14 eV by which such a contact's cells usually scatter", "chemical_potentials_against_the_elements_eV": {"B": -0.1, "As": -0.1, "Y": 0.0}, "cells": [{"contact_face": "(10-11)", "contact_strains_percent": [0.5, -5.2], "area_angstrom2": 68.7, "formula": "As61B55Y30", "electron_barrier_eV": 1.1, "hole_barrier_eV": 0.66, "interface_energy_J_per_m2": -2.09, "rough_electron_barriers_at_the_semiconductors_upper_and_lower_faces_from_the_field_in_its_middle_eV": [1.16, 1.05], "k_mesh": [4, 4, 1], "largest_force_eV_per_angstrom": 0.067, "relaxation_settled": true, "thickest_mixed_layer_angstrom": 5.0, "contact_atoms": 30, "contact_atoms_over_3.6_angstrom_from_the_semiconductors": 5, "structure_from_the_learned_potential": {"lattice_angstrom": [[-6.769, 0.0, 0.0], [-3.384, -10.154, 0.0], [-0.84, -1.521, 37.723]], "species": ["Y", "Y", "Y", "As", "Y", "Y", "Y", "As", "Y", "Y", "As", "As", "Y", "Y", "Y", "As", "As", "Y", "Y", "B", "B", "B", "B", "B", "B", "As", "As", "As", "As", "As", "As", "B", "B", "B", "B", "B", "B", "As", "As", "As", "As", "As", "As", "B", "B", "B", "B", "B", "B", "As", "As", "As", "As", "As", "As", "B", "B", "B", "B", "B", "B", "As", "As", "As", "As", "As", "As", "B", "B", "B", "B", "B", "B", "As", "As", "As", "As", "As", "As", "B", "B", "B", "B", "B", "B", "As", "As", "As", "As", "As", "As", "B", "B", "B", "B", "B", "B", "As", "As", "As", "As", "As", "As", "B", "B", "B", "B", "B", "B", "As", "As", "As", "As", "As", "As", "B", "B", "B", "B", "B", "B", "B", "As", "As", "As", "As", "As", "Y", "Y", "Y", "Y", "Y", "As", "Y", "As", "Y", "Y", "Y", "Y", "Y", "Y", "Y", "Y", "Y", "Y", "Y"], "cartesian_positions_angstrom": [[-2.386, -3.38, -18.733], [-8.586, -8.552, -17.636], [-3.923, -1.482, -16.271], [-7.002, -6.268, -16.257], [-3.281, -5.518, -16.34], [-0.545, -3.06, -15.951], [-5.154, -8.508, -15.43], [-6.468, -0.273, -15.741], [-8.462, -8.417, -14.091], [-3.359, -3.427, -13.472], [-3.126, -0.344, -13.608], [-3.754, -6.465, -13.627], [-6.43, -5.31, -13.391], [-0.461, -1.36, -13.045], [-5.181, -8.405, -11.81], [-1.598, -3.648, -11.36], [-5.183, -3.148, -11.39], [-4.876, -0.148, -10.974], [-8.654, -6.627, -11.018], [-3.395, -3.389, -10.222], [-6.769, -3.388, -10.091], [-0.736, -0.098, -10.161], [-2.475, -0.068, -10.068], [-6.028, -6.66, -10.104], [-4.284, -6.699, -10.061], [-6.664, -8.437, -9.043], [-3.492, -8.486, -9.06], [-6.841, -1.688, -8.956], [-3.264, -1.715, -8.994], [-6.704, -5.074, -8.936], [-3.509, -5.054, -8.985], [-8.466, -8.461, -7.882], [-5.055, -1.637, -7.839], [-1.719, -5.128, -7.833], [-1.676, -1.732, -7.673], [-5.076, -8.464, -7.687], [-5.094, -5.03, -7.667], [-8.454, -10.132, -6.62], [-8.473, -6.786, -6.616], [-1.695, -3.432, -6.565], [-5.07, -3.331, -6.565], [-1.695, -0.013, -6.535], [-5.073, -6.756, -6.537], [-6.781, -6.778, -5.389], [-6.768, -3.386, -5.377], [-3.376, -6.777, -5.376], [-3.383, -3.38, -5.368], [-3.394, 0.01, -5.382], [-6.757, 0.002, -5.387], [-6.768, -5.081, -4.19], [-6.77, -1.692, -4.188], [-3.385, -5.076, -4.185], [-3.385, -1.685, -4.185], [-6.778, -8.459, -4.185], [-3.376, -8.463, -4.185], [-5.077, -8.461, -2.992], [-5.077, -5.077, -2.992], [-8.461, -8.461, -2.992], [-8.461, -5.077, -2.992], [-1.692, -1.692, -2.992], [-5.077, -1.692, -2.992], [-5.077, -6.769, -1.795], [-5.077, -3.384, -1.795], [-8.461, -6.769, -1.795], [-1.692, -3.384, -1.795], [-5.077, -10.154, -1.795], [-8.461, -10.154, -1.795], [-6.769, 0.0, -0.598], [-3.384, -6.769, -0.598], [-3.384, 0.0, -0.598], [-6.769, -6.769, -0.598], [-6.769, -3.384, -0.598], [-3.384, -3.384, -0.598], [-3.384, -8.461, 0.598], [-3.384, -5.077, 0.598], [-6.769, -8.461, 0.598], [-6.769, -5.077, 0.598], [-6.769, -1.692, 0.598], [-3.384, -1.692, 0.598], [-5.077, -1.692, 1.795], [-8.461, -8.461, 1.795], [-1.692, -1.692, 1.795], [-5.077, -8.461, 1.795], [-5.077, -5.077, 1.795], [-8.461, -5.077, 1.795], [-5.077, 0.0, 2.992], [-8.461, -6.769, 2.992], [-1.692, 0.0, 2.992], [-5.077, -6.769, 2.992], [-5.077, -3.384, 2.992], [-1.692, -3.384, 2.992], [-3.387, -3.382, 4.188], [-3.387, -0.004, 4.187], [-6.767, -3.388, 4.186], [-6.766, 0.009, 4.182], [-3.386, -6.772, 4.191], [-6.77, -6.776, 4.19], [-3.387, -1.689, 5.382], [-6.775, -8.467, 5.391], [-6.759, -1.682, 5.358], [-3.375, -8.464, 5.395], [-3.399, -5.079, 5.388], [-6.768, -5.082, 5.389], [-8.472, -5.106, 6.555], [-1.67, -1.665, 6.542], [-5.077, -8.444, 6.57], [-5.087, -1.683, 6.575], [-5.087, -5.074, 6.62], [-8.457, -8.508, 6.621], [-1.703, -3.381, 7.67], [-5.082, -10.12, 7.739], [-8.477, -6.795, 7.761], [-5.076, -6.774, 7.798], [-5.076, -3.343, 7.795], [-5.066, -0.069, 7.845], [-6.856, -3.393, 8.951], [-3.305, -3.221, 8.946], [-6.784, -6.808, 8.976], [-3.384, -6.784, 9.01], [-3.433, -10.167, 8.992], [-3.317, -0.175, 9.03], [-3.026, -1.73, 9.785], [-3.184, -5.011, 10.128], [-0.578, -1.701, 10.175], [-6.92, -8.506, 10.185], [-6.927, -5.085, 10.155], [-3.281, -8.508, 10.25], [-4.926, -3.0, 11.023], [-5.019, -6.652, 11.542], [-2.49, -0.352, 11.787], [-1.659, -4.398, 12.503], [-8.521, -8.324, 12.712], [-3.536, -2.43, 13.538], [-6.606, -1.438, 13.987], [-3.148, -6.228, 14.102], [-5.362, -4.456, 14.573], [-4.965, -8.375, 14.471], [-3.594, -0.524, 15.697], [-1.972, -3.696, 15.979], [-7.91, -7.155, 16.099], [-3.533, -9.916, 16.968], [-4.556, -6.552, 16.988], [-5.473, -2.751, 17.731], [-6.288, -8.953, 18.863], [-6.853, -5.732, 19.17], [-1.975, -1.97, 19.251]]}, "structure_relaxed_in_r2scan": {"lattice_angstrom": [[-6.769, 0.0, 0.0], [-3.384, -10.154, 0.0], [-1.275, -0.039, 37.766]], "species": ["Y", "Y", "Y", "As", "Y", "Y", "Y", "As", "Y", "Y", "As", "As", "Y", "Y", "Y", "As", "As", "Y", "Y", "B", "B", "B", "B", "B", "B", "As", "As", "As", "As", "As", "As", "B", "B", "B", "B", "B", "B", "As", "As", "As", "As", "As", "As", "B", "B", "B", "B", "B", "B", "As", "As", "As", "As", "As", "As", "B", "B", "B", "B", "B", "B", "As", "As", "As", "As", "As", "As", "B", "B", "B", "B", "B", "B", "As", "As", "As", "As", "As", "As", "B", "B", "B", "B", "B", "B", "As", "As", "As", "As", "As", "As", "B", "B", "B", "B", "B", "B", "As", "As", "As", "As", "As", "As", "B", "B", "B", "B", "B", "B", "As", "As", "As", "As", "As", "As", "B", "B", "B", "B", "B", "B", "B", "As", "As", "As", "As", "As", "Y", "Y", "Y", "Y", "Y", "As", "Y", "As", "Y", "Y", "Y", "Y", "Y", "Y", "Y", "Y", "Y", "Y", "Y"], "cartesian_positions_angstrom": [[-1.869, -4.563, -19.146], [-8.828, -8.342, -17.704], [-3.676, -1.326, -16.4], [-7.199, -6.283, -16.109], [-3.124, -5.183, -16.169], [0.067, -3.322, -16.201], [-5.151, -8.363, -15.656], [-6.496, -0.327, -15.935], [-8.505, -8.392, -14.298], [-3.445, -3.27, -13.414], [-3.124, -0.267, -13.712], [-3.797, -6.396, -13.667], [-6.435, -5.268, -13.329], [-0.475, -1.348, -13.277], [-5.184, -8.401, -11.864], [-1.604, -3.546, -11.412], [-5.23, -3.14, -11.39], [-4.829, -0.134, -11.112], [-8.868, -6.517, -11.252], [-3.408, -3.362, -10.264], [-6.8, -3.37, -10.089], [-0.74, -0.039, -10.18], [-2.502, -0.0, -10.115], [-6.088, -6.698, -10.13], [-4.309, -6.739, -10.102], [-6.646, -8.428, -9.011], [-3.513, -8.462, -9.035], [-6.862, -1.655, -8.976], [-3.274, -1.677, -9.026], [-6.718, -5.086, -8.97], [-3.527, -5.062, -9.026], [-8.467, -8.456, -7.892], [-5.068, -1.635, -7.861], [-1.73, -5.11, -7.858], [-1.694, -1.719, -7.7], [-5.074, -8.46, -7.672], [-5.105, -5.02, -7.702], [-8.458, -10.127, -6.633], [-8.479, -6.78, -6.636], [-1.706, -3.423, -6.585], [-5.079, -3.326, -6.583], [-1.703, -0.009, -6.537], [-5.074, -6.746, -6.546], [-6.786, -6.762, -5.396], [-6.776, -3.378, -5.387], [-3.377, -6.764, -5.381], [-3.39, -3.377, -5.381], [-3.401, 0.006, -5.379], [-6.759, 0.002, -5.39], [-6.772, -5.073, -4.194], [-6.77, -1.689, -4.191], [-3.384, -5.072, -4.188], [-3.388, -1.688, -4.187], [-6.779, -8.454, -4.191], [-3.379, -8.459, -4.191], [-5.077, -8.461, -2.992], [-5.077, -5.077, -2.992], [-8.461, -8.461, -2.992], [-8.461, -5.077, -2.992], [-1.692, -1.692, -2.992], [-5.077, -1.692, -2.992], [-5.077, -6.769, -1.795], [-5.077, -3.384, -1.795], [-8.461, -6.769, -1.795], [-1.692, -3.384, -1.795], [-5.077, -10.154, -1.795], [-8.461, -10.154, -1.795], [-6.769, 0.0, -0.598], [-3.384, -6.769, -0.598], [-3.384, 0.0, -0.598], [-6.769, -6.769, -0.598], [-6.769, -3.384, -0.598], [-3.384, -3.384, -0.598], [-3.384, -8.461, 0.598], [-3.384, -5.077, 0.598], [-6.769, -8.461, 0.598], [-6.769, -5.077, 0.598], [-6.769, -1.692, 0.598], [-3.384, -1.692, 0.598], [-5.077, -1.692, 1.795], [-8.461, -8.461, 1.795], [-1.692, -1.692, 1.795], [-5.077, -8.461, 1.795], [-5.077, -5.077, 1.795], [-8.461, -5.077, 1.795], [-5.077, 0.0, 2.992], [-8.461, -6.769, 2.992], [-1.692, 0.0, 2.992], [-5.077, -6.769, 2.992], [-5.077, -3.384, 2.992], [-1.692, -3.384, 2.992], [-3.386, -3.389, 4.191], [-3.384, -0.003, 4.188], [-6.77, -3.39, 4.185], [-6.767, -0.001, 4.185], [-3.382, -6.77, 4.194], [-6.772, -6.773, 4.191], [-3.385, -1.697, 5.383], [-6.764, -8.466, 5.387], [-6.768, -1.697, 5.37], [-3.375, -8.468, 5.388], [-3.395, -5.08, 5.397], [-6.778, -5.08, 5.388], [-8.468, -5.076, 6.595], [-1.68, -1.687, 6.562], [-5.067, -8.466, 6.578], [-5.086, -1.705, 6.569], [-5.097, -5.085, 6.596], [-8.449, -8.488, 6.597], [-1.699, -3.358, 7.774], [-5.069, -10.158, 7.757], [-8.462, -6.787, 7.777], [-5.082, -6.783, 7.787], [-5.094, -3.381, 7.778], [-5.071, -0.048, 7.79], [-6.791, -3.354, 9.011], [-3.383, -3.24, 8.959], [-6.783, -6.793, 9.0], [-3.382, -6.779, 8.992], [-3.39, -10.176, 8.987], [-3.356, -0.179, 8.975], [-3.38, -1.715, 9.719], [-3.178, -5.069, 10.162], [-0.147, -1.657, 10.286], [-6.962, -8.532, 10.173], [-6.825, -5.057, 10.184], [-3.351, -8.507, 10.182], [-4.703, -3.186, 11.341], [-5.072, -6.758, 11.513], [-2.418, -0.386, 11.618], [-1.486, -4.993, 12.604], [-8.704, -8.709, 12.613], [-2.853, -2.748, 13.53], [-6.85, -1.674, 13.672], [-3.446, -6.63, 13.9], [-4.899, -4.418, 14.95], [-5.514, -8.404, 14.508], [-3.715, -0.915, 15.458], [-1.432, -3.418, 16.128], [-8.226, -6.853, 15.942], [-3.462, -10.013, 16.566], [-4.694, -6.992, 17.288], [-5.475, -2.469, 18.122], [-7.258, -9.066, 18.284], [-6.871, -5.634, 19.184], [-1.892, -1.25, 19.09]]}}], "notes_on_the_results": {"notes": ["in cell 1 the two interfaces together are rich in the semiconductor's anions, as the search could choose among a face's endings and add atoms; a real contact with fewer to draw on could have another barrier", "in its cell the two crystals have mixed, so the interface isn't abrupt: the barrier there is that of the mixed layer found, and not of the contact's own crystal and face, and the interface energy includes the heat of that reaction, as far as this thin cell and short search let it go", "the search could add or remove atoms at the chemical potentials given, as if from a reservoir, and the interface energy includes what that gained; had the two crystals been their only source, with pure elements left over, the same cells would give −2.02 J/m², or less if those elements reacted in turn", "in cell 1 the thin contact has sheared, changed its structure or lost its order, as most atoms in its middle have left its crystal's sites, and the interface energy includes what that gained"]}, "run_times": ["structure search with the learned potential PET-MAD (146 atoms): 642 s on 16 vCPUs (AMD EPYC).", "r²SCAN relaxation in our DFT code (146 atoms): 407 s on 16 vCPUs (AMD EPYC).", "r²SCAN single point in our DFT code (146 atoms): 1,007 s on 16 vCPUs (AMD EPYC)."]}